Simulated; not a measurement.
{"formula": "LaYO3", "space_group": "Ibca", "property": "surface energy and band edges", "of": {"face": "(0 1 1)", "terminations": ["LaO, with O at 0.09 Å beneath it as cut", "O, with Y at 0.15 Å beneath it as cut"]}, "method": {"name": "r²SCAN on a slab, with HSE06 for the band edges that are marked so", "program": "dft", "known_error": "In our tests on ten faces, ionisation energies were on average 0.4 eV off in HSE06 and 0.8 in r²SCAN, and up to 1.1 and 1.7 too low (MgO), and seven faces' affinities 0.3 and 0.4 eV off on average, and up to 0.9 and 1.2; the surface energy is untested."}, "notes": ["The band edges are the crystal's own, and leave out the face's states in the gap, which either side may hold.", "The cut breaks 7.0 La–O (2.37 to 2.49 Å) and 7.0 Y–O (2.25 to 2.41 Å) bonds per nm², for the two new faces together.", "The slab's two sides differ, so its energy and stress are their means, and any pair of numbers is in the order of the terminations.", "The slab is bare and stoichiometric. A learned potential (PET-OMat) chose its cut and starting positions, from which r²SCAN relaxed it, with its middle held. A reconstruction may have been missed.", "The remaining notes are on the crystal's structure and ground state.", "The gap in r²SCAN is typically 20 to 30% too narrow, by our tests."], "caution": "Some of these results are doubtful; see the notes after them.", "values": {"mean_surface_energy_J_per_m2": 1.06, "ionisation_energy_eV": [4.6, 4.76], "electron_affinity_eV": [0.38, 0.53], "ionisation_energy_hse06_eV": [5.26, 5.43], "electron_affinity_hse06_eV": [0.04, 0.2], "filled_surface_states_above_valence_top_eV": 0.19, "empty_surface_states_below_conduction_bottom_eV": 0.61, "mean_tensile_surface_stress_averaged_over_directions_N_per_m": 0.3, "outer_atoms_move_out_from_slab_middle_A": [{"La": -0.06, "O": -0.06}, {"O": -0.16}]}, "structure": {"cell": {"a": 10.971, "b": 10.992, "c": 11.023}, "sites": [["La", "8a", 0, 0, 0], ["La", "8d", 0.25, 0.2236, 0], ["Y", "8c", 0.2182, 0, 0.25], ["Y", "8e", 0, 0.25, 0.2779], ["O", "16f", 0.098, 0.142, 0.1342], ["O", "16f", 0.1308, 0.1037, 0.8497], ["O", "16f", 0.1404, 0.1262, 0.3907]], "relaxed_in": "r²SCAN", "starting_structure": "an ordered model of a disordered alloy, made by putting other elements into a structure from the Materials Project or the Crystallography Open Database and relaxing it with the learned potential PET-OMat", "slab": {"atoms": 120, "thickness_A": 23.3, "surface_cell": {"a": 9.52, "b": 9.52, "gamma": 109.6}}}, "ground_state": {"method": "r²SCAN", "program": "dft", "energy_above_hull_meV_per_atom": 32, "magnetic_order": "none"}, "notes_on_the_results": {"notes": ["The lowest of the face's empty states lies only 0.99 eV under the lower of the two vacuum levels. If it's on that side, it may reach well outside the face.", "The remaining notes are on the crystal's structure and ground state.", "Another structure of this formula, one from the Materials Project in space group Pnma, lies 16 meV per atom below the crystal."]}, "run_times": {"this_property": ["The learned potential PET-OMat, first guess at the structure, which DFT may not use (40 atoms): 9 s on 4 vCPUs (AMD EPYC).", "The learned potential PET-OMat, screening and relaxations of candidate slabs, 4 runs: from 74 s (at most 128 atoms, 1 face) to 9.6 min (at most 128 atoms, 12 faces) on 16 vCPUs, summing to 14 min.", "r²SCAN relaxation in a fixed cell, 6 runs (4 k-points, cell with vacuum): from 61 s (80 atoms, 5 steps) to 7.0 min (240 atoms, 6 steps) on 16 vCPUs (AMD EPYC), summing to 16 min.", "r²SCAN single point, 14 runs: from 15 s (40 atoms, 32 k-points) to 5.6 min (240 atoms, 4 k-points, cell with vacuum) on 16 vCPUs (AMD EPYC), summing to 23 min.", "r²SCAN single point with band energies, 3 runs (bands at 14 k-points, cell with vacuum): from 4.4 min (120 atoms, 9 k-points) to 11 min (240 atoms, 4 k-points) on 16 vCPUs (AMD EPYC), summing to 20 min.", "r²SCAN single point with band energies, 2 runs (40 atoms, bands at 1 k-point): 18 s (2×2×2 k-mesh) and 20 s (16 k-points) on 4 vCPUs (AMD EPYC).", "HSE06 single point (40 atoms, 2×2×2 k-mesh): 27 s on 16 vCPUs (AMD EPYC).", "HSE06 single point, 3 runs (cell with vacuum): from 22 min (160 atoms, 1 k-point) to 52 min (80 atoms, 4 k-points) on 32 vCPUs (AMD EPYC), summing to 2.0 h.", "Together these used 84 vCPU-hours.", "These runs were for 3 cuts of its faces together."]}}